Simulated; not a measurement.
{"material": "Pmmn Ag₃Sn(100) on P6/mmm CoSn(0001)", "family": "joints between two conductors", "design": {"substrate": "CoSn", "film": "Ag3Sn", "fit": 1}, "method": "One abrupt interface between two stoichiometric slabs in vacuum, at 0 K, with the film strained to the substrate. Each crystal was relaxed beforehand in r²SCAN+rVV10 in VASP. The learned potential PET-MAD ranked its faces and endings, and with D3 chose the arrangement, and but for a ferromagnet set the film's thinning and inner displacements and each slab's far face, which DFT holds as they are. r²SCAN+rVV10 in our DFT code (PAW, 480 eV, dipole correction) relaxed up to 6 Å on each side of the interface, and the same atoms of each slab alone, for up to three pairs of endings. The values are those of the pair with the highest work of separation less what its two cuts cost in the potential.", "check_against_measurements": {"summary": "The works were compared with published values for 30 pairs. The 6 pairs of solid elements, whose values rest on estimated surface energies, were 0.27 J/m² off (root mean square), but the 24 of a metal on a carbide, nitride or boride, mostly measured as liquid drops and then raised by 28% (the median by which the solid metals' calculated surface energies exceed their liquids' measured surface tensions), were 1.3 J/m² too high on average, and their differences hardly beat predicting none (1.15 against 1.26 J/m²). The work functions of 41 faces, nearly all of elements, were 0.31 eV off, and 0.11 eV too low on average. Works between other compounds, and the distance, are unchecked. About a fifth of the library was added after this comparison: most of its magnets, ordered alloys and semimetals, every crystal of over 24 atoms, and those with Pr, Nd or a noble gas.", "properties": {"work of separation": {"bar": "missed, with an error in a change of 1.18 J/m², against a bar of 0.45 and 1.44 for predicting no change", "least_change_taken_as_resolved": "1.45 J/m²"}, "contact potential": {"bar": "missed, with an error in a change of 0.41 eV, against a bar of 0.30 and 0.82 for predicting no change", "least_change_taken_as_resolved": "0.45 eV"}}}, "warnings": ["Nothing tests whether the two crystals would react, or whether this interface could be grown. Other faces, endings or oxygen contents can give very different values."], "caution": "Some of these results are doubtful; see the notes after them.", "substrate": {"formula": "CoSn", "space_group": "P6/mmm", "lattice_lengths_A": [5.231, 5.231, 4.174], "face": "(0001)", "cells_in_the_ending": 1, "outer_planes_before_relaxing": "Co₃Sn, Sn₂ at 2.1 Å", "bare_work_function_eV": 4.74}, "film": {"formula": "Ag3Sn", "space_group": "Pmmn", "lattice_lengths_A": [4.764, 6.022, 5.165], "face": "(100)", "cells_in_the_ending": 1, "outer_planes_before_relaxing": "Ag₃Sn, Ag₃Sn at 2.4 Å", "bare_work_function_eV": 4.59}, "fit": "3 cells of Ag₃Sn(100) on 4 of CoSn(0001), with [001] along [11-20], in 94.8 Å² and 132 atoms; the film is strained by +1.3% and +0.3% in the plane and −0.6% along its normal", "values": {"work_of_separation_J_per_m2": 2.27, "shortest_distance_across_A": 2.53, "contact_potential_eV": -0.15}, "standard_errors": {}, "definitions": {"work_of_separation_J_per_m2": "The energy to part the interface into two relaxed slabs, with the film still strained.", "shortest_distance_across_A": "The shortest distance between an atom of the substrate and one of the film.", "contact_potential_eV": "The film's work function less the substrate's, on the bare faces that join."}, "search": ["the learned potential PET-MAD, with D3's dispersion, relaxed 30 placings of 3 pairs of endings, and has a work of separation of 2.58 J/m² for this one", "CoSn ends, before relaxing and in one cell of its face, in Co₃Sn, Sn₂ at 2.1 Å", "Ag₃Sn ends, before relaxing and in one cell of its face, in Ag₃Sn, Ag₃Sn at 2.4 Å"], "other_endings": ["in the same DFT with CoSn ending in Sn₂, Co₃Sn at 2.1 Å, which ranks 1.10 J/m² behind: contact potential +0.08 eV and work of separation 1.18 J/m²", "in the same DFT with CoSn ending in Sn, Co₃Sn at 2.1 Å, which ranks 1.19 J/m² behind: contact potential −0.03 eV and work of separation 1.14 J/m²"], "bonding": "shortest distance across 2.53 Å (Sn–Co, the film's atom first); contacts within 1.17 times their covalent radii and 0.7 Å of both atoms' shortest: Sn–Co 7.4 per nm² at 2.53–3.07 Å, Ag–Co 19.0 per nm² at 2.60–2.95 Å, Ag–Sn 3.2 per nm² at 2.71–2.72 Å, Sn–Sn 1.1 per nm² at 2.81 Å", "structure": {"cell_A": [[5.231, 0.0, 0.0], [0.0, 18.121, 0.0], [0.0, 0.0, 35.84]], "symbols": "Sn Sn Co Co Co Sn Sn Sn Co Co Co Sn Sn Sn Co Co Co Sn Sn Sn Co Co Co Sn Sn Sn Co Co Co Sn Sn Sn Co Co Co Sn Sn Sn Co Co Co Sn Sn Sn Co Co Co Sn Sn Sn Co Co Co Sn Sn Sn Co Co Co Sn Sn Sn Co Co Co Sn Sn Sn Co Co Co Sn Ag Ag Ag Sn Ag Ag Ag Sn Ag Ag Ag Sn Ag Ag Ag Sn Ag Ag Ag Sn Ag Ag Ag Sn Ag Ag Ag Sn Ag Ag Ag Sn Ag Ag Ag Sn Ag Ag Ag Sn Ag Ag Ag Sn Ag Ag Ag Sn Ag Ag Ag Sn Ag Ag Ag Sn Ag Ag Ag Sn", "substrate_atoms": 72, "positions_from_the_learned_potential_A": [[5.23, 3.02, 6.67], [2.62, 1.51, 6.67], [3.92, 2.27, 8.81], [2.61, 0.0, 8.81], [1.31, 2.26, 8.81], [5.23, 18.12, 8.77], [0.0, 3.02, 10.89], [2.62, 1.51, 10.89], [3.92, 2.27, 12.96], [2.62, 18.12, 12.98], [1.3, 2.27, 12.96], [0.0, 0.0, 12.98], [5.22, 3.03, 15.04], [2.62, 1.51, 15.03], [3.9, 2.31, 17.08], [2.57, 0.04, 17.14], [1.29, 2.21, 17.05], [5.17, 0.02, 16.99], [2.62, 7.55, 6.67], [0.0, 6.04, 6.67], [1.31, 6.8, 8.81], [5.23, 4.53, 8.81], [3.92, 6.79, 8.81], [2.61, 4.53, 8.77], [2.62, 7.55, 10.89], [0.0, 6.04, 10.89], [1.3, 6.8, 12.97], [0.0, 4.53, 12.97], [3.92, 6.8, 12.96], [2.62, 4.53, 12.96], [2.62, 7.55, 15.03], [5.22, 6.03, 15.05], [1.3, 6.84, 17.04], [5.09, 4.53, 17.15], [3.89, 6.74, 17.09], [2.44, 4.52, 16.98], [5.23, 12.08, 6.67], [2.62, 10.57, 6.67], [3.92, 11.33, 8.81], [2.61, 9.06, 8.81], [1.31, 11.32, 8.81], [5.23, 9.06, 8.77], [0.0, 12.08, 10.89], [2.62, 10.57, 10.89], [3.92, 11.32, 12.98], [2.62, 9.07, 12.98], [1.32, 11.32, 12.98], [0.0, 9.06, 12.98], [0.01, 12.08, 15.04], [2.62, 10.57, 15.09], [3.95, 11.36, 17.13], [2.57, 9.03, 17.13], [1.27, 11.3, 17.13], [5.16, 9.02, 17.0], [2.62, 16.61, 6.67], [0.0, 15.1, 6.67], [1.31, 15.86, 8.81], [5.23, 13.59, 8.81], [3.92, 15.85, 8.81], [2.61, 13.59, 8.77], [2.62, 16.61, 10.89], [0.0, 15.1, 10.89], [1.31, 15.86, 12.98], [0.01, 13.59, 12.96], [3.92, 15.86, 12.98], [2.62, 13.59, 12.98], [2.62, 16.62, 15.08], [0.0, 15.1, 15.04], [1.28, 15.87, 17.12], [5.19, 13.6, 17.08], [3.95, 15.81, 17.13], [2.55, 13.58, 17.03], [2.94, 13.64, 28.92], [0.27, 12.1, 28.91], [0.28, 15.17, 28.91], [2.93, 16.66, 29.17], [1.16, 16.66, 26.58], [3.75, 12.08, 26.6], [3.75, 15.19, 26.6], [1.12, 13.64, 26.58], [2.93, 13.64, 24.21], [0.25, 12.13, 24.21], [0.25, 15.14, 24.21], [2.89, 16.66, 24.21], [1.12, 16.6, 21.85], [3.75, 12.04, 21.85], [3.75, 15.23, 21.86], [0.99, 13.63, 21.82], [2.88, 13.65, 19.74], [0.13, 12.13, 19.38], [0.13, 15.1, 19.39], [2.75, 16.63, 19.22], [2.94, 7.6, 28.92], [0.27, 6.06, 28.91], [0.28, 9.13, 28.91], [2.93, 10.62, 29.17], [1.16, 10.62, 26.58], [3.75, 6.04, 26.6], [3.75, 9.15, 26.6], [1.12, 7.6, 26.58], [2.93, 7.6, 24.21], [0.25, 6.09, 24.21], [0.25, 9.1, 24.21], [2.89, 10.62, 24.21], [1.12, 10.67, 21.85], [3.83, 6.19, 21.89], [3.7, 9.14, 21.82], [1.18, 7.56, 21.86], [2.82, 7.57, 19.37], [0.28, 6.18, 19.35], [0.26, 9.11, 19.7], [2.75, 10.59, 19.22], [2.94, 1.56, 28.92], [0.27, 0.02, 28.91], [0.28, 3.09, 28.91], [2.93, 4.58, 29.17], [1.16, 4.58, 26.58], [3.75, 0.0, 26.6], [3.75, 3.11, 26.6], [1.12, 1.56, 26.58], [2.93, 1.56, 24.21], [0.25, 0.05, 24.21], [0.25, 3.06, 24.21], [2.89, 4.58, 24.21], [1.07, 4.57, 21.75], [3.71, 0.01, 21.82], [3.82, 2.96, 21.88], [1.17, 1.59, 21.86], [2.82, 1.54, 19.37], [0.26, 0.04, 19.69], [0.26, 2.94, 19.35], [3.23, 4.58, 19.68]], "relaxed_positions_A": [[5.23, 3.02, 6.67], [2.62, 1.51, 6.67], [3.92, 2.27, 8.81], [2.61, 0.0, 8.81], [1.31, 2.26, 8.81], [5.23, 18.12, 8.77], [0.0, 3.02, 10.89], [2.62, 1.51, 10.89], [3.92, 2.27, 12.97], [2.62, 18.11, 12.98], [1.3, 2.27, 12.97], [0.0, 0.0, 12.98], [5.21, 3.03, 15.06], [2.61, 1.51, 15.04], [3.89, 2.31, 17.09], [2.52, 0.05, 17.15], [1.27, 2.17, 17.06], [5.11, -0.01, 17.05], [2.62, 7.55, 6.67], [0.0, 6.04, 6.67], [1.31, 6.8, 8.81], [5.23, 4.53, 8.81], [3.92, 6.79, 8.81], [2.61, 4.53, 8.77], [2.62, 7.55, 10.89], [0.0, 6.04, 10.89], [1.3, 6.79, 12.97], [0.0, 4.53, 12.98], [3.92, 6.79, 12.97], [2.61, 4.53, 12.98], [2.61, 7.55, 15.04], [5.21, 6.03, 15.06], [1.28, 6.87, 17.05], [5.02, 4.53, 17.15], [3.88, 6.74, 17.1], [2.37, 4.51, 17.05], [5.23, 12.08, 6.67], [2.62, 10.57, 6.67], [3.92, 11.33, 8.81], [2.61, 9.06, 8.81], [1.31, 11.32, 8.81], [5.23, 9.06, 8.77], [0.0, 12.08, 10.89], [2.62, 10.57, 10.89], [3.91, 11.32, 12.98], [2.62, 9.07, 12.98], [1.31, 11.32, 12.98], [0.0, 9.06, 12.98], [-0.01, 12.08, 15.04], [2.6, 10.57, 15.1], [3.93, 11.4, 17.13], [2.52, 9.02, 17.15], [1.23, 11.28, 17.12], [5.11, 9.04, 17.06], [2.62, 16.61, 6.67], [0.0, 15.1, 6.67], [1.31, 15.86, 8.81], [5.23, 13.59, 8.81], [3.92, 15.85, 8.81], [2.61, 13.59, 8.77], [2.62, 16.61, 10.89], [0.0, 15.1, 10.89], [1.31, 15.86, 12.98], [0.01, 13.59, 12.97], [3.91, 15.86, 12.98], [2.62, 13.59, 12.98], [2.6, 16.61, 15.1], [-0.01, 15.1, 15.04], [1.24, 15.88, 17.12], [5.14, 13.6, 17.1], [3.92, 15.76, 17.13], [2.48, 13.58, 17.08], [2.99, 13.63, 28.97], [0.32, 12.1, 28.96], [0.32, 15.17, 28.96], [2.97, 16.66, 29.22], [1.2, 16.66, 26.63], [3.8, 12.08, 26.65], [3.8, 15.19, 26.65], [1.17, 13.64, 26.63], [2.97, 13.63, 24.26], [0.29, 12.13, 24.26], [0.3, 15.14, 24.26], [2.94, 16.65, 24.26], [1.15, 16.6, 21.88], [3.79, 12.04, 21.89], [3.8, 15.23, 21.89], [1.03, 13.63, 21.86], [2.94, 13.64, 19.77], [0.16, 12.12, 19.41], [0.16, 15.12, 19.41], [2.77, 16.63, 19.23], [2.99, 7.59, 28.97], [0.32, 6.06, 28.96], [0.32, 9.13, 28.96], [2.97, 10.62, 29.22], [1.2, 10.62, 26.63], [3.8, 6.04, 26.65], [3.8, 9.15, 26.65], [1.17, 7.6, 26.63], [2.97, 7.59, 24.26], [0.29, 6.09, 24.26], [0.3, 9.1, 24.26], [2.94, 10.61, 24.26], [1.15, 10.67, 21.89], [3.87, 6.18, 21.91], [3.75, 9.15, 21.85], [1.22, 7.56, 21.91], [2.9, 7.58, 19.41], [0.35, 6.17, 19.37], [0.35, 9.08, 19.73], [2.78, 10.61, 19.23], [2.99, 1.55, 28.97], [0.32, 0.02, 28.96], [0.32, 3.09, 28.96], [2.97, 4.58, 29.22], [1.2, 4.58, 26.63], [3.8, -0.0, 26.65], [3.8, 3.11, 26.65], [1.17, 1.56, 26.63], [2.97, 1.55, 24.26], [0.29, 0.05, 24.26], [0.3, 3.06, 24.26], [2.94, 4.57, 24.26], [1.13, 4.57, 21.79], [3.75, -0.0, 21.84], [3.87, 2.96, 21.9], [1.22, 1.59, 21.91], [2.9, 1.55, 19.41], [0.36, 0.08, 19.72], [0.34, 2.97, 19.37], [3.31, 4.59, 19.7]], "largest_force_eV_per_A": 0.021}, "notes_on_the_results": {"known_limit": "Where a line on other endings gives only their values, their warnings weren't printed. Such an ending may have a field, charge in its bands, next to no gap or rearranged atoms, as about half of those in a test of junctions did. "}, "run_times": ["structure search with the learned potential PET-MAD and D3 (132 atoms): 303 s on 16 vCPUs (AMD EPYC).", "r²SCAN+rVV10 relaxation of a slab in our DFT code, 7 runs (60 to 132 atoms): 65 to 609 s each on 16 vCPUs (AMD EPYC).", "r²SCAN+rVV10 single point of a slab in our DFT code, 7 runs (60 to 132 atoms): 45 to 360 s each on 16 vCPUs (AMD EPYC, Intel Xeon)."]}